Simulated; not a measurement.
{"formula": "BaGaSnH", "space_group": "P3m1", "property": "point defect", "of": {"defect": "Sn vacancy"}, "method": {"name": "DD-RSH-CAM supercell at one k-point, with the atoms held where r²SCAN left them after a search in PBEsol, and corrected for its size", "program": "VASP 6.6.1, with our DFT code for the band gap and the permittivities, our DFT code for the step to the valence-band top, and pydefect 0.10.1 for the correction", "known_error": "Seven anion vacancies' levels were 0.2 eV from measured ones on average. Any check of this hybrid's levels against measurement, here or in the notes, used r²SCAN's step from the supercell's highest filled level to the valence-band top. None was repeated with the hybrid's own step, which is used here. That step is calculated in our DFT code, and is taken to be the same in VASP."}, "notes": ["Charges from +4 to −2 were calculated, in a supercell of 48 atoms whose images lie 10.6 Å apart. There, at one mean-value k-point, away from Γ, VASP relaxed 22 defect structures with PBEsol, and then, with r²SCAN, the best at each charge that the defect held. A relaxation stops, often at its first step in the second functional, once it is predicted to gain under 4 meV more in the first or 8 meV in the second, and that gain is counted. One that runs out of steps may have up to 50 meV left. The size correction (after Kumagai and Oba) uses a static permittivity of 16 to 22 by axis. Across a direct gap of only 0.55 eV that permittivity may be too large, and so the correction too small.", "The remaining notes are on the crystal's structure and ground state.", "With spin–orbit coupling a gap in r²SCAN is usually too narrow, so it needn't be nearer the real one than the gap without."], "caution": "Some of these results are doubtful; see the notes after them.", "structure": {"cell": {"a": 4.561, "c": 5.387}, "sites": [["Ba", "1a", 0, 0, 0], ["Ga", "1b", "1/3", "2/3", 0.4172], ["Sn", "1c", "2/3", "1/3", 0.5419], ["H", "1b", "1/3", "2/3", 0.0985]], "relaxed_in": "r²SCAN", "starting_structure": "a calculated one from the Materials Project"}, "values": {"host_band_gap_eV": 0.82, "stable_charges": [0, -1, -2], "transition_levels": [{"charges": "0/-1", "above_valence_band_eV": 0.35, "below_conduction_band_eV": 0.47}, {"charges": "-1/-2", "above_valence_band_eV": 0.46, "below_conduction_band_eV": 0.36}]}, "ground_state": {"method": "r²SCAN", "program": "our DFT code", "energy_above_hull_meV_per_atom": 0, "magnetic_order": "none"}, "notes_on_the_results": {"notes": ["VASP then ran DD-RSH-CAM on five of the defect's structures and on the perfect cell, with the atoms held. Those are the states that were stable in r²SCAN or might become so, and the hybrid hasn't tested any other charge. The valence-band top is the perfect cell's highest level, moved by DD-RSH-CAM's own step from its k-point to the true top, and the gap of 0.8 eV is DD-RSH-CAM's by our DFT code. These values leave out spin–orbit coupling, which narrows the ground state's gap by 0.13 eV. The step from the perfect cell's highest filled level to the valence-band top is 0.60 eV, by two DD-RSH-CAM runs in our DFT code on r²SCAN's structures: the perfect supercell at its one k-point, and the crystal's own cell on a k-mesh. Having only one k-point shifts that level, usually downwards through the exact exchange, and counting the step from it cancels that error. DD-RSH-CAM's share of exact exchange falls from 100% at short range to 6% at long range, which is the inverse of the crystal's electronic permittivity, and is half way between at 0.4 Å.", "As the Fermi level rises through the gap, the defect's charge goes from 0 to −1, then −2. (0/−1) lies 0.35 eV above the valence-band top and 0.47 eV below the conduction-band bottom. (−1/−2) lies 0.46 eV above the valence-band top and 0.36 eV below the conduction-band bottom. No positive state was found to be stable in the gap (though the crossing (+1/0) lies only 0.05 eV inside the valence band).", "Counting from the valence-band top, the study from r²SCAN's energies, in HSE06's gap of 0.8 eV, has (+1/0) at 0.06 eV; (0/−1) at 0.36 eV; (−1/−2) at 0.55 eV. That puts (+1/0) 0.76 eV, (0/−1) 0.46 eV and (−1/−2) 0.27 eV below HSE06's conduction-band bottom.", "At a charge of 0, its 3 nearest Ga (at first 2.72 Å away) move by up to 0.3 Å outwards and 0.4 Å inwards. At a charge of −1, with one unpaired electron and 32% of the atoms' spin on one Ga, its 3 nearest Ga (at first 2.72 Å away) move by 0.1 to 0.4 Å inwards. At a charge of −2, its 3 nearest Ga (at first 2.72 Å away) move about 0.35 Å inwards.", "In r²SCAN another spin lay about as low at a charge of 0. The hybrid wasn't run with that spin, so such a charge may be more stable than it seems here.", "The charge −1 is stable by only 0.06 eV, which is within this method's error, so it may not be stable at all.", "The remaining notes are on the crystal's structure and ground state.", "At its size, the gap in r²SCAN is typically 20 to 40% too narrow, by our tests, and can be under half the real one."]}, "run_times": {"this_property": ["Our DFT code, r²SCAN DFPT permittivity and Born charges with their ground state (4 atoms, 448 k-points, 1,183-point k-mesh for the density and further k-points of its own for the field's response): 24 s on 16 vCPUs (AMD EPYC).", "Our DFT code, RPA@r²SCAN dielectric matrix at one q-point with its ground state (4 atoms, 9 k-points, 871 empty bands, 150 eV screening cutoff): 53 s on 4 vCPUs (Intel Xeon).", "Our DFT code, DD-RSH-CAM single point (4 atoms, 144 k-points): 34 s on 16 vCPUs (Intel Xeon).", "Our DFT code, r²SCAN single point (4 atoms, 5×5×5 k-mesh): 6 s on 4 vCPUs (Intel Xeon).", "Our DFT code, HSE06 single point (4 atoms, 144 k-points): 18 s on 16 vCPUs (Intel Xeon).", "Our DFT code, r²SCAN single point with band energies (4 atoms, 243 k-points, bands at 4 k-points): 8 s on 4 vCPUs (Intel Xeon).", "Our DFT code, r²SCAN DFPT Γ-point phonons, permittivity and Born charges with their ground state (4 atoms, 448 k-points, 1,183-point k-mesh for the density and further k-points of its own for the field's response): 34 s on 16 vCPUs (AMD EPYC).", "pydefect, finite-size charge corrections, 27 runs: 1 to 4 s each on 4 vCPUs, summing to 61 s.", "Our DFT code, DD-RSH-CAM single point of the perfect supercell for the step to the valence-band top (48 atoms, 1 k-point): 24 s on 16 vCPUs (Intel Xeon).", "Our DFT code, DD-RSH-CAM single point with band edges for the step to the valence-band top (4 atoms, 245 k-points): 34 s on 16 vCPUs (Intel Xeon).", "Its runs, timed or not, include those on the perfect crystal, and the semilocal search for the defect's structures."]}}